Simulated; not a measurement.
{"formula": "Hf2CP", "space_group": "R-3m", "property": "optical response and colour of a metal", "method": {"name": "r²SCAN", "program": "dft", "known_error": "In our tests on 21 metals, its reflectance near 633 nm missed the measured one by 4 percentage points in the median, but by 19 to 28 in copper, TiN and AuAl₂, and in an earlier test by 38 in VN."}, "notes": ["The spectrum is that of independent particles, without local fields or spin–orbit coupling. The free electrons' damping isn't calculated, but taken as 0.1 eV. The transitions between bands are smeared by 0.1 eV, and their lifetimes, which would smooth peaks and dips, are left out.", "A reflectance is a flat surface's at normal incidence, and the colour is that of its mirror reflection in daylight. They and ε are means over polarisations. The film is free-standing and has that mean ε, and the sunlight is AM1.5G. The sphere is far smaller than the wavelength, and a value for a range is a mean over photon energy. The dip is the lowest clear local minimum from 390 to 750 nm, and its place is only rough.", "The lowest plasmon is taken as the first energy at which ε₁ rises through zero with an ε₂ under 2, or under 5 if that zero is sharp. The strongest peak of energy loss can lie far higher. Over 8 eV ε₁ often grazes zero, so the plasmon can be many eV wide, and another zero could have counted. Its energy hasn't been tested against measurement."], "values": {"unscreened_plasma_energy_of_free_electrons_eV": 5.3, "least_unscreened_plasma_energy_over_polarisations_eV": 3.72, "polarisation_of_plasmon_and_onset": "across c", "lowest_plasmon_eV": 20.14, "interband_onset_eV": null, "reflectance_percent": {"450 nm": 37, "550 nm": 40, "633 nm": 38, "650 nm": 38}, "permittivity_at_633_nm": {"ε1": 10, "ε2": 11}, "dip_in_reflectance": {"wavelength_nm": 480, "reflectance_percent": 37}, "interband_ε2": {"0.5 eV": 5.4, "0.75 eV": 7.2, "1 eV": 8.6, "1.25 eV": 7.3, "1.5 eV": 6.6, "2 eV": 11, "3 eV": 12, "5 eV": 11}, "colour_CIELAB": {"L*": 69, "a*": -1, "b*": 3, "C*": 3}, "sunlight_absorbed_by_an_opaque_piece_percent": 51, "daylight_through_a_10_nm_film_percent": 32, "width_of_hyperbolic_range_eV": 0.34, "absorption_of_a_small_sphere_in_water_um2_per_um3": {"400 to 700 nm": 13, "700 to 1350 nm": 9.5}, "mean_interband_ε2_from_800_to_2500_nm": 7.3}, "structure": {"cell": {"a": 3.439, "c": 17.682}, "sites": [["Hf", "6c", 0, 0, 0.2627], ["C", "3a", 0, 0, 0], ["P", "3b", 0, 0, 0.5]], "relaxed_in": "r²SCAN", "starting_structure": "a calculated one from the Alexandria database"}, "ground_state": {"method": "r²SCAN", "program": "dft", "energy_above_hull_meV_per_atom": 62, "magnetic_order": "none"}, "notes_on_the_results": {"notes": ["The free electrons' plasma energy is 5.30 eV (5.9 across c and 3.7 along c). The plasmon is given for light polarised across c, where the crystal conducts best. That polarisation's ε₁ first rises through zero at 1.69 eV, but with an ε₂ of 7.3 that is too damped to count as a plasmon. The lowest zero that is sharp, or has little loss, is the plasmon at 20.14 eV.", "Up to 8 eV, the mean ε₂ of the transitions between bands has local peaks of 8.9 at 1.0 eV, 14 at 2.2 eV and 14 at 4.1 eV. For light polarised across c, the ε₂ of the transitions between bands is already over 1 at 0.3 eV, the lowest energy that is looked at, so no onset is given. A clear window, in which it stays under 1 just above the plasmon, is looked for only where the plasmon lies under 5 eV.", "At 633 nm, by axis, ε is 3.4 + 7.9i across c and 25 + 16i along c. Depending on the polarisation, it reflects 32% across c and 49% along c, a contrast of 17 points.", "Between 0.5 and 5 eV, a small sphere of it in water absorbs with its most prominent peak at 1.58 eV, where its cross-section for each volume is 15 μm² per μm³ and ε is −2.1 + 7.5i for the polarisation that absorbs most. By 5 eV that cross-section has risen further, to 43. The sphere's plasmon needs ε₁ near −3.5 and a small ε₂.", "From 0.94 eV to 1.28 eV the crystal is hyperbolic: ε₁ is negative for one polarisation and positive for another, and in both larger in size than ε₂. The loss matters least at 1.05 eV, where ε is −19 + 13i across c and 9.7 + 6.6i along c. Its lower end is set by the positive ε₁, and just beyond it ε is 6.4 + 6.5i along c. Its upper end is set by the negative ε₁, and just beyond it ε is −9.3 + 9.3i across c.", "The remaining notes are on the crystal's structure and ground state.", "Another structure of this formula, one from Alexandria in space group P6_3/mmc, lies 37 meV per atom below the crystal."]}, "run_times": {"this_property": ["r²SCAN single point with independent-particle optics (4 atoms, 1,323 k-points, 61 bands, k·p interpolation between the k-points): 35 s on 4 vCPUs (Intel Xeon)."]}}